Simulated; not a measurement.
{"material": "amorphous C₅₄H₄₆ at 1.783 g/cm³", "family": "covalent amorphous films", "design": {"base": "C", "second": "H", "second_percent": 46, "third": null, "third_percent": 0, "fourth": null, "fourth_percent": 0, "packing": 76}, "nominal_atomic_percent": {"C": 54.0, "H": 46.0}, "method": "One cell of this glass, which learned potentials quenched from the melt and DFT then relaxed. One cell's values scatter about the glass's. Springs hindered gas molecules from forming while it was hot, and where there is Si they also hinder any O from bonding to C or H. The density is an input. So fast a quench leaves far more dangling bonds than a real film has, and the composition may really crystallise or unmix. VASP then calculated the cells in r²SCAN+rVV10 at one k-point, without spin. A cell counts as relaxed if no force is over 0.15 eV/Å. A learned potential proposes how the ions follow a strain or a field, and directions in which it slides are pinned. That can leave one cell's modulus a fifth too high. The moduli are Voigt's averages, an upper bound. Neighbours are counted within 0.4 Å of the sum of their covalent radii but not across four-membered rings, and their means are over the atoms other than hydrogen. The mean bond length averages each kind of bond's median, and leaves out bonds to hydrogen. The formation energy is from the elements' crystals and molecules, whose runs had their own cutoff and k-meshes, with no correction. The electrons' responses are plain r²SCAN's. The spectrum is of independent electrons on a finer mesh, with the empty bands raised by HSE06's shift. The index is at 633 nm, from ε∞ in a finite field, with that spectrum's dispersion. A defect's absorption can pull a cell's index below √ε∞.", "check_against_measurements": {"summary": "Against measurements on deposited films, at their measured densities, this method's mean error, and its root-mean-square error in a change, were: Young's modulus 15% high and 31% (9 cases, and 4 with no value); index 31% high and 76% (10 cases, and 7 with no value); dielectric constant κ 4% low and 23% (13 cases, and 1 with no value). Over amorphous materials of all sorts, they were 1% high and 2% for 50 bond lengths, and 1% high and 13% for 53 coordination numbers. The index did no better than predicting no change. No formation energy or thermal conductivity was compared.", "properties": {"Young's modulus": {"bar": "missed, with an error in a change of 31%, against a bar of 22% and 143% for predicting no change", "least_change_taken_as_resolved": "37%"}, "dielectric constant κ": {"bar": "missed, with an error in a change of 23%, against a bar of 15% and 40% for predicting no change", "least_change_taken_as_resolved": "27%"}, "mean bond length": {"bar": "missed, with an error in a change of 2.7% among films, against a bar of 2% and 22% for predicting no change", "least_change_taken_as_resolved": "4%"}, "mean coordination number": {"bar": "missed, with an error in a change of 13% (15% among films), against a bar of 10% and 69% for predicting no change", "least_change_taken_as_resolved": "17%"}}, "failed": {"refractive index": "an error in a change of 76%, against a bar of 3.5% and 18% for predicting no change"}}, "atoms_in_the_cell": {"C": 80, "H": 68}, "density_g_per_cm3": 1.783, "youngs_modulus_gpa": 112.066, "mean_coordination": 3.475, "mean_bond_length_angstrom": 1.505, "formation_energy_ev_per_atom": 0.094, "pressure_gpa": 5.597, "bulk_modulus_gpa": 88.278, "shear_modulus_gpa": 43.49, "electronic_dielectric_constant": 4.476, "hse06_gap_between_levels_at_gamma_ev": 1.493, "failures": [], "structure_from_the_learned_potential": {"cubic_cell_side_angstrom": 9.86, "positions_angstrom": {"C": [[1.086, 8.03, 6.385], [9.18, 4.257, 2.761], [3.682, 3.936, 6.313], [7.868, 2.161, 3.036], [4.348, 7.231, 0.763], [3.127, 9.117, 7.346], [8.383, 5.692, 8.419], [8.682, 1.682, 0.744], [3.185, 8.031, 5.182], [0.438, 7.401, 5.322], [6.12, 0.427, 5.103], [7.12, 5.592, 2.3], [9.61, 2.534, 4.702], [7.746, 1.855, 6.643], [1.249, 6.998, 4.197], [4.907, 5.963, 7.085], [2.627, 2.323, 4.198], [0.143, 3.434, 5.857], [6.135, 6.067, 7.918], [5.092, 0.414, 8.157], [4.253, 5.621, 4.66], [3.446, 3.077, 8.964], [6.857, 2.509, 4.129], [3.79, 6.363, 3.435], [2.509, 9.339, 8.586], [3.564, 5.415, 2.272], [9.673, 7.332, 2.133], [2.469, 1.353, 1.786], [2.708, 9.852, 1.183], [4.241, 4.659, 7.365], [8.063, 4.951, 5.624], [7.704, 6.387, 5.989], [7.38, 6.268, 7.447], [3.009, 2.733, 6.575], [5.212, 6.119, 5.631], [9.188, 2.836, 3.252], [0.713, 6.412, 2.919], [4.89, 4.863, 9.843], [0.31, 5.021, 3.188], [4.607, 0.421, 9.448], [8.661, 0.993, 7.128], [8.15, 8.789, 5.818], [2.622, 1.924, 5.538], [9.23, 3.071, 0.351], [7.479, 4.686, 9.207], [6.178, 5.547, 9.335], [6.68, 1.774, 5.579], [2.483, 5.868, 0.052], [2.174, 1.232, 3.256], [5.043, 9.481, 5.837], [7.35, 9.442, 4.673], [6.599, 0.496, 1.479], [8.737, 7.43, 5.352], [2.441, 8.388, 6.314], [7.657, 1.535, 1.854], [8.165, 4.684, 1.782], [7.911, 3.193, 7.256], [7.2, 3.515, 8.325], [7.33, 9.104, 0.999], [8.235, 4.181, 0.547], [5.509, 1.134, 0.583], [3.839, 5.818, 0.789], [4.452, 8.587, 5.001], [7.389, 8.779, 9.395], [1.003, 9.119, 8.682], [2.64, 7.173, 4.202], [8.905, 4.143, 6.609], [2.56, 2.5, 7.96], [4.202, 4.159, 8.699], [9.516, 5.057, 7.66], [6.412, 6.57, 5.233], [3.124, 4.174, 2.567], [3.663, 4.406, 4.946], [3.057, 3.626, 3.898], [9.215, 9.64, 6.504], [0.22, 8.675, 7.411], [5.548, 2.172, 3.578], [3.274, 9.826, 9.662], [5.236, 0.952, 3.956], [4.432, 9.646, 7.111]], "H": [[5.847, 2.358, 5.986], [0.055, 2.321, 2.625], [3.386, 1.91, 1.684], [1.808, 9.241, 1.246], [0.521, 1.795, 4.649], [2.616, 6.09, 8.853], [6.067, 0.83, 7.961], [4.537, 7.086, 3.131], [1.881, 6.673, 0.469], [3.435, 9.389, 1.854], [9.537, 1.018, 0.937], [6.493, 6.833, 4.199], [7.109, 4.455, 5.555], [2.311, 1.464, 8.146], [8.734, 7.551, 2.622], [2.803, 3.566, 1.744], [1.918, 4.942, 0.139], [6.442, 8.436, 8.998], [0.043, 0.148, 5.73], [8.795, 1.953, 5.076], [0.918, 4.163, 5.624], [5.069, 2.781, 2.835], [8.342, 9.17, 1.384], [6.101, 0.185, 2.385], [6.429, 2.839, 8.649], [0.327, 4.519, 8.325], [5.279, 7.375, 1.299], [0.595, 2.751, 6.566], [0.805, 8.352, 9.436], [8.782, 6.403, 9.144], [7.427, 8.558, 6.606], [4.936, 8.426, 4.054], [1.597, 3.037, 8.061], [9.36, 7.943, 7.771], [0.261, 5.816, 7.164], [7.039, 6.526, 1.758], [6.026, 1.88, 9.851], [2.204, 0.955, 5.777], [6.979, 3.57, 4.271], [7.385, 5.824, 3.313], [9.531, 2.981, 9.173], [4.396, 0.403, 3.59], [9.256, 1.386, 7.945], [8.521, 4.946, 4.647], [6.891, 8.257, 1.523], [0.995, 4.541, 3.864], [7.017, 8.663, 3.99], [4.48, 7.581, 9.604], [6.136, 5.12, 2.322], [6.431, 6.382, 0.114], [0.563, 0.166, 9.106], [8.107, 7.987, 9.243], [4.916, 1.719, 1.271], [9.442, 6.903, 1.158], [7.708, 9.617, 8.783], [2.63, 0.313, 3.633], [1.113, 1.009, 3.377], [1.605, 6.307, 2.298], [4.191, 6.768, 7.336], [8.218, 1.283, 9.709], [3.4, 2.703, 0.107], [3.599, 7.845, 1.23], [5.192, 4.088, 0.69], [1.694, 1.9, 1.246], [8.486, 7.307, 4.303], [8.01, 0.207, 4.072], [0.27, 3.315, 0.917], [0.322, 8.284, 1.987]]}}, "structure_relaxed_by_dft": {"cubic_cell_side_angstrom": 9.86, "positions_angstrom": {"C": [[1.096, 8.018, 6.387], [9.163, 4.304, 2.767], [3.688, 3.924, 6.292], [7.893, 2.162, 3.051], [4.331, 7.228, 0.708], [3.134, 9.115, 7.351], [8.375, 5.701, 8.437], [8.686, 1.707, 0.743], [3.193, 8.026, 5.18], [0.445, 7.401, 5.318], [6.128, 0.435, 5.104], [6.953, 5.449, 2.349], [9.633, 2.555, 4.705], [7.777, 1.851, 6.662], [1.25, 7.033, 4.174], [4.905, 5.963, 7.065], [2.611, 2.331, 4.17], [0.159, 3.453, 5.869], [6.133, 6.08, 7.908], [5.104, 0.415, 8.164], [4.251, 5.61, 4.633], [3.446, 3.057, 8.961], [6.903, 2.501, 4.165], [3.787, 6.373, 3.406], [2.519, 9.329, 8.597], [3.54, 5.42, 2.245], [9.648, 7.401, 2.139], [2.457, 1.339, 1.771], [2.736, 9.833, 1.199], [4.236, 4.641, 7.343], [8.069, 4.953, 5.638], [7.719, 6.386, 5.994], [7.381, 6.29, 7.456], [3.016, 2.7, 6.557], [5.225, 6.118, 5.606], [9.2, 2.874, 3.26], [0.708, 6.467, 2.887], [4.876, 4.848, 9.827], [0.31, 5.074, 3.153], [4.615, 0.43, 9.455], [8.695, 0.995, 7.15], [8.155, 8.791, 5.834], [2.621, 1.908, 5.53], [9.238, 3.107, 0.359], [7.465, 4.682, 9.21], [6.17, 5.546, 9.332], [6.708, 1.766, 5.598], [2.463, 5.837, 0.01], [2.155, 1.226, 3.241], [5.05, 9.485, 5.841], [7.349, 9.426, 4.681], [6.609, 0.485, 1.494], [8.745, 7.428, 5.355], [2.45, 8.385, 6.317], [7.677, 1.53, 1.871], [8.107, 4.687, 1.805], [7.928, 3.191, 7.27], [7.197, 3.512, 8.328], [7.347, 9.097, 0.996], [8.218, 4.2, 0.563], [5.524, 1.138, 0.598], [3.816, 5.814, 0.757], [4.462, 8.596, 5.001], [7.411, 8.794, 9.384], [1.013, 9.091, 8.701], [2.643, 7.197, 4.176], [8.921, 4.153, 6.626], [2.56, 2.482, 7.948], [4.2, 4.137, 8.685], [9.521, 5.077, 7.676], [6.428, 6.559, 5.216], [3.091, 4.181, 2.539], [3.651, 4.411, 4.927], [3.015, 3.622, 3.871], [9.229, 9.633, 6.524], [0.232, 8.644, 7.426], [5.576, 2.222, 3.601], [3.29, 9.817, 9.669], [5.248, 0.999, 3.964], [4.448, 9.633, 7.123]], "H": [[5.876, 2.354, 6.013], [0.083, 2.388, 2.627], [3.368, 1.91, 1.668], [1.857, 9.187, 1.288], [0.595, 1.874, 4.629], [2.594, 6.038, 8.803], [6.078, 0.839, 7.962], [4.546, 7.086, 3.094], [1.84, 6.638, 0.414], [3.491, 9.409, 1.871], [9.549, 1.044, 0.909], [6.559, 6.775, 4.171], [7.108, 4.462, 5.602], [2.29, 1.449, 8.134], [8.693, 7.554, 2.625], [2.797, 3.568, 1.706], [1.914, 4.898, 0.112], [6.473, 8.415, 8.992], [0.064, 0.141, 5.748], [8.86, 1.913, 5.081], [0.934, 4.184, 5.623], [5.115, 2.863, 2.867], [8.36, 9.162, 1.384], [6.119, 0.162, 2.4], [6.401, 2.845, 8.627], [0.347, 4.552, 8.341], [5.262, 7.378, 1.253], [0.626, 2.761, 6.567], [0.82, 8.322, 9.459], [8.76, 6.411, 9.179], [7.436, 8.557, 6.632], [4.936, 8.44, 4.045], [1.604, 3.04, 8.04], [9.369, 7.906, 7.772], [0.257, 5.846, 7.178], [7.117, 6.531, 2.368], [6.05, 1.881, 0.004], [2.171, 0.944, 5.755], [7.072, 3.55, 4.338], [6.782, 5.134, 3.373], [9.537, 3.021, 9.177], [4.413, 0.446, 3.58], [9.318, 1.4, 7.947], [8.516, 4.943, 4.652], [6.912, 8.229, 1.502], [1.008, 4.598, 3.824], [6.993, 8.624, 4.031], [4.48, 7.558, 9.541], [6.029, 5.259, 1.822], [6.425, 6.38, 0.128], [0.557, 0.137, 9.118], [8.162, 8.03, 9.223], [4.94, 1.73, 1.296], [9.443, 7.024, 1.133], [7.696, 9.652, 8.778], [2.626, 0.312, 3.622], [1.091, 0.993, 3.362], [1.595, 6.384, 2.254], [4.175, 6.754, 7.325], [8.204, 1.328, 9.703], [3.389, 2.691, 0.108], [3.581, 7.85, 1.165], [5.165, 4.065, 0.677], [1.676, 1.867, 1.213], [8.49, 7.307, 4.306], [8.013, 0.162, 4.049], [0.281, 3.352, 0.924], [0.258, 8.385, 2.059]]}}, "run_times": ["melt and quenches on learned NEPs in LAMMPS, and an anneal on PET-MAD-S 1.6, 6 runs (147 to 148 atoms): 8,649 to 10,499 s each on 4 vCPUs (AMD EPYC).", "r²SCAN+rVV10 relaxation in VASP, 6 runs (147 to 148 atoms): 287 to 959 s each on 16 vCPUs (AMD EPYC, Intel Xeon).", "r²SCAN response to a field in VASP, 2 runs (148 atoms): 907 to 1,031 s each on 16 vCPUs (AMD EPYC).", "r²SCAN+rVV10 force constants in VASP, 2 runs (148 atoms): 446 to 688 s each on 16 vCPUs (AMD EPYC, Intel Xeon).", "r²SCAN+rVV10 elastic constants in VASP, 6 runs (147 to 148 atoms): 874 to 1,188 s each on 16 vCPUs (AMD EPYC, Intel Xeon).", "HSE06 levels in VASP, 4 runs (147 to 148 atoms): 65 to 433 s each on 16 vCPUs (AMD EPYC).", "r²SCAN optical spectrum in VASP, 4 runs (147 to 148 atoms): 304 to 501 s each on 16 vCPUs (AMD EPYC).", "r²SCAN response to a field in VASP, with no result, 2 runs: 53 to 3,083 s each on 16 vCPUs (AMD EPYC, Intel Xeon)."]}